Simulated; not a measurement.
{"formula": "TiIr3Al2", "space_group": "P4/mmm", "property": "plasma frequency and Fermi velocity", "method": {"name": "r²SCAN", "program": "The DFT code and BoltzTraP2 26.3.1", "known_error": "In our tests on 28 metals, its plasma frequencies missed the measured ones by 13% in the median and were mostly too high, most of all in the magnets Fe and FeSn, at 1.7 and 2.6 times the measured."}, "notes": ["BoltzTraP2 interpolated the bands from 234 irreducible k-points. The sums over the Fermi surface are at 300 K, without spin–orbit coupling. The plasma frequency is Drude's, unscreened. All electrons are taken to have one mean free path λ, which isn't calculated. Correlations that make electrons heavier are left out."], "values": {"plasma_frequency_eV": 5.39, "rms_fermi_velocity_1e5_m_per_s": 7.26, "resistivity_times_mean_free_path_1e-16_ohm_m2": 13.7, "lowest_plasma_frequency_eV": 5.19, "highest_plasma_frequency_eV": 5.78, "resistivity_times_mean_free_path_along_best_axis_1e-16_ohm_m2": 12.2, "resistivity_times_mean_free_path_along_worst_axis_1e-16_ohm_m2": 14.7}, "structure": {"cell": {"a": 2.926, "c": 9.762}, "sites": [["Ti", "1a", 0, 0, 0], ["Ir", "1d", 0.5, 0.5, 0.5], ["Ir", "2h", 0.5, 0.5, 0.1812], ["Al", "2g", 0, 0, 0.34]], "relaxed_in": "r²SCAN", "starting_structure": "a calculated one from the Alexandria database"}, "ground_state": {"method": "r²SCAN", "program": "dft", "energy_above_hull_meV_per_atom": 32, "magnetic_order": "none"}, "notes_on_the_results": {"notes": ["The plasma frequency is 5.19 eV in the ab plane and 5.78 along c, with a root mean square of 5.39. On their own k-mesh, these sums have 0.29 states per eV and atom at the Fermi level.", "The resistivity times λ is 14.7 × 10⁻¹⁶ Ω m² in the ab plane and 12.2 along c, with a harmonic mean of 13.7."]}, "run_times": {"this_property": ["r²SCAN single point with band energies, 3 runs (6 atoms, 512 k-points): from 10 s (bands at 98 k-points) to 16 s (bands at 320 k-points) on 4 vCPUs (AMD EPYC), summing to 38 s.", "BoltzTraP2, band interpolation and Boltzmann transport, 2 runs (6 atoms, 7 bands): 15 s (234 irreducible k-points) and 16 s (98 irreducible k-points) on 4 vCPUs (AMD EPYC).", "Together these used 4.6 vCPU-minutes."]}}